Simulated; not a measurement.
{"formula": "KPO3", "space_group": "P2_1/c", "property": "point defect", "of": {"defect": "O vacancy", "site": ["O", "4e", 0.2727, 0.5484, 0.0278]}, "method": {"name": "r²SCAN supercell at one k-point, searched from several starting structures in PBEsol, corrected for its size, and set against HSE06's band edges", "program": "VASP 6.6.1, with our DFT code for the band edges and the permittivity, and pydefect 0.10.1 for the correction", "known_error": "Seven anion vacancies' levels were 0.6 eV from measured ones on average; formation energies were 0.5 eV off for Schottky and Frenkel pairs, nearly all in halides, and a like calculation of neutral oxygen vacancies was 0.8 eV off."}, "notes": ["The remaining notes are on the crystal's structure and ground state.", "The gap in r²SCAN is typically 20 to 30% too narrow, by our tests."], "caution": "Some of these results are doubtful; see the notes after them.", "structure": {"cell": {"a": 7.371, "b": 11.976, "c": 11.913, "beta": 114.96}, "sites": [["K", "4e", 0.0746, 0.1425, 0.4198], ["K", "4e", 0.2282, 0.082, 0.8784], ["K", "4e", 0.3056, 0.744, 0.9002], ["P", "4e", 0.2495, 0.171, 0.1769], ["P", "4e", 0.2825, 0.5715, 0.6541], ["P", "4e", 0.3914, 0.5549, 0.1638], ["O", "4e", 0.1037, 0.2379, 0.2045], ["O", "4e", 0.1526, 0.6617, 0.6644], ["O", "4e", 0.1614, 0.045, 0.1437], ["O", "4e", 0.2727, 0.5484, 0.0278], ["O", "4e", 0.2846, 0.5737, 0.2439], ["O", "4e", 0.3175, 0.2096, 0.0824], ["O", "4e", 0.36, 0.5768, 0.5576], ["O", "4e", 0.439, 0.1505, 0.3094], ["O", "4e", 0.4678, 0.5553, 0.79]], "relaxed_in": "r²SCAN", "starting_structure": "a measured one from the Crystallography Open Database"}, "values": {"host_band_gap_eV": 7.04, "stable_charges": [2, 0], "further_charges_may_be_stable": true, "transition_levels": [{"charges": "+2/0", "above_valence_band_eV": 2.82, "below_conduction_band_eV": 4.22}], "formation_energy_with_fermi_level_at_valence_band_top_eV": {"+2": -4.75, "+1": -1.17, "0": 0.89}, "formation_energy_with_fermi_level_in_mid_gap_eV": 0.89, "growth_for_these_energies": {"favours_the_defect": "most", "chemical_potentials_from_elements_at_0_K_eV": {"O": -3.39}, "in_equilibrium_with": ["elemental P", "solid K₅P₃O₁₀ (structure by analogy)"]}, "opposite_growth": {"chemical_potentials_from_elements_at_0_K_eV": {"O": -1.1}, "in_equilibrium_with": ["O₂ gas at 1000 K and 1 bar"], "adds_to_formation_energy_eV": 2.29}}, "ground_state": {"method": "r²SCAN", "program": "our DFT code", "energy_above_hull_meV_per_atom": 0, "magnetic_order": "none"}, "notes_on_the_results": {"notes": ["Charges from +2 to 0 were calculated, in a supercell of 120 atoms whose images lie 11.9 Å apart. There, at one mean-value k-point, away from Γ, VASP relaxed eight defect structures with PBEsol, and then, with r²SCAN, the best at each charge that the defect held. A relaxation stops, often at its first step in the second functional, once it is predicted to gain under 4 meV more in the first or 8 meV in the second, and that gain is counted. One that runs out of steps may have up to 50 meV left. The size correction (after Kumagai and Oba) uses a static permittivity of 4.8 to 5.5 by axis. Of three sites it is on the one that is lowest at a charge of +2, by 2.92 and 3.19 eV in PBEsol. Its other charges were started only there, and on another site its levels may differ. Of the nine sites that O has, only three were calculated.", "Aligned by the mean electrostatic potential, HSE06's valence-band top lies 0.84 eV below r²SCAN's, and its conduction-band bottom 0.29 eV above r²SCAN's, whose gap is 5.90 eV with the supercell's settings. Unless it is said below, a deep level stays put while those edges move, so its depth changes by that edge's shift.", "The level (+2/0) takes more than one electron at once (negative U), and there the charge +1 lies 0.76 eV higher.", "At a charge of +2, one O atom nearby moves 2.5 Å, into the empty site (so that the vacancy is then on that atom's site), and then has 1 P at 1.46 Å, while 2 other O atoms move 1.4 to 1.5 Å towards the site. At a charge of 0, its nearest P (at first 1.48 Å away) moves about 0.2 Å inwards.", "No run was made at a negative charge, since the search stops where PBEsol shows no level of the defect's own for more electrons, so such a state isn't ruled out.", "O₂ is taken as no richer than at 1000 K and 1 bar, and all else is at 0 K. With the Fermi level less than 2.37 eV above the valence-band top its energy is below zero, so it would form until it had pushed the Fermi level back.", "At a charge of +2 the vacancy has moved from the site that is named to a neighbouring one, which may be of another kind. Only the nearest neighbours are listed, so longer bonds may be left out. HSE06 often makes so wide a gap too narrow, by a few tenths of an eV or, in the widest, by over 2 eV, so levels may lie further from one edge or both than is given, and one just inside the true gap may be missed. The edges' error also passes into the formation energies of charged states, and of those with a shallow or localised carrier.", "Another form of this crystal is 5 meV per atom lower, so this one may be unstable to a distortion that this supercell can't hold."]}, "run_times": {"this_property": ["Our DFT code, r²SCAN single point (60 atoms, 12 k-points): 10 s on 16 vCPUs (Intel Xeon).", "Our DFT code, HSE06 single point with band energies (60 atoms, 6 k-points, bands at 1 k-point): 5.4 min on 32 vCPUs (AMD EPYC).", "Our DFT code, r²SCAN single point with band energies (60 atoms, 24 k-points, bands at 4 k-points): 31 s on 16 vCPUs (Intel Xeon).", "Our DFT code, r²SCAN DFPT Γ-point phonons, permittivity and Born charges with their ground state (60 atoms, 12 k-points, further k-points of its own for the field's response): 4.8 min on 16 vCPUs (Intel Xeon).", "pydefect, finite-size charge corrections, 8 runs: 2 to 3 s each on 4 vCPUs (AMD EPYC), summing to 17 s.", "Its runs, timed or not, include those on the perfect crystal, and any on an element, but not those behind its hull of competing phases."]}}